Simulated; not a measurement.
{"formula": "InTaO4", "space_group": "Pnc2", "property": "band gap", "method": {"name": "HSE06, without phonons or spin–orbit coupling, but for the values that name the coupling", "program": "dft"}, "notes": ["HSE06's band edges were sought on its k-mesh, at points where the ground state's bands lie at or near their edges, and where its own levels pointed to a narrower gap. So a place that symmetry doesn't fix is usually taken from those bands, and is only rough.", "The change that spin–orbit coupling makes to the gap is from HSE06 made self-consistent with it.", "Coordinates of k are in the reciprocal axes of the conventional cell."], "caution": "The crystal's structure or ground state is in some doubt; see the notes after the results.", "values": {"band_gap_eV": 5.09, "gap_type": "indirect", "valence_top_at": "near k = (0.25, 0, 0)", "conduction_bottom_at": "Γ", "least_direct_gap_eV": 5.18, "least_direct_gap_at": "Γ", "band_gap_with_spin_orbit_eV": 5.08, "least_direct_gap_with_spin_orbit_eV": 5.17}, "structure": {"cell": {"a": 5.237, "b": 4.804, "c": 5.774}, "sites": [["In", "2a", 0, 0, 0], ["Ta", "2b", 0.5, 0, 0.3624], ["O", "4c", 0.1922, 0.2095, 0.2879], ["O", "4c", 0.3483, 0.7409, 0.5689]], "relaxed_in": "r²SCAN", "starting_structure": "a calculated one from the Alexandria database"}, "ground_state": {"method": "r²SCAN", "program": "dft", "energy_above_hull_meV_per_atom": 30, "band_gap_eV": 4.05, "band_gap_with_spin_orbit_eV": 4.04, "magnetic_order": "none"}, "notes_on_the_results": {"notes": ["At their nearest, the two edges' k-points lie 0.30 Å⁻¹ apart.", "The remaining notes are on the crystal's structure and ground state.", "The crystal lies 30 meV per atom above another structure of this formula, a measured one (COD 4329321) in space group P2/c."], "on_the_method": {"known_error": "In our tests on 35 oxides of early transition metals to which it gave over 4 eV, HSE06's gap was always wider than the measured one, mostly an edge of absorption, by 1.0 eV on average."}}, "run_times": {"this_property": ["HSE06 single point with band energies, 2 runs (12 atoms, 36 k-points): 10 s (bands at 1 k-point) and 17 s (bands at 8 k-points) on 16 vCPUs (AMD EPYC).", "HSE06+SOC single point with band energies (12 atoms, 36 k-points, bands at 1 k-point): 86 s on 16 vCPUs (AMD EPYC).", "Together these used 30 vCPU-minutes."]}}